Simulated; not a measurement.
{"formula": "Sr5LaN4", "space_group": "C2/m", "property": "relaxed structure and formation energy", "method": {"name": "r²SCAN", "program": "dft", "known_error": "On compounds other than oxides and halides in our tests, it missed measured formation enthalpies by 0.06 eV per atom and volumes by 1.6% on average. Its competing phases and elements may have used any of our builds. Put on one zero, their energies agreed within 0.13 meV per atom in nine of ten, but about one magnetic run in fifty ended in another state."}, "notes": ["A learned potential took the relaxation's first steps, and DFT finished it. No distortion of lower symmetry was looked for, except any that an order of spins or orbitals brings, so the crystal may be unstable against one.", "A label such as Sr1 counts that element's sites, in the structure's order.", "The formation energy is relative to fcc Sr (ferromagnetic in r²SCAN, unlike the real metal; the moments lower that metal by about 8 meV per Sr atom), double hcp La and N₂ molecules."], "caution": "Some of these results are doubtful; see the notes after them.", "values": {"formation_energy_eV_per_atom": -0.785, "cohesive_energy_eV_per_atom": 3.99, "band_gap_eV": 0.0, "states_at_fermi_level_per_eV_per_atom": 0.12, "unenhanced_sommerfeld_coefficient_mJ_per_K2_per_mol_of_atoms": 0.28, "density_g_per_cm3": 4.37, "volume_Å3_per_atom": 24.05, "magnetic_order": "antiferromagnetic", "kind_of_order_is_decided_in_this_method": true, "net_moment_μB_per_formula_unit": 0.0, "dimensions_of_bonding": 3, "is_polar": false, "nearest_neighbours_Å": {"Sr–N": 2.51, "La–N": 2.66}, "neighbours": {"Sr1": "4 N at 2.74 Å [SrN₄ square]", "Sr2": "4 N (2 at 2.56, 1 at 2.71 and 1 at 2.77 Å) [SrN₄, with angles of 93, 94, 96 and 170°]", "Sr3": "3 N (2 at 2.51 and 1 at 2.52 Å) [SrN₃, with angles of 96 and 98°]", "La": "6 N (2 at 2.66 and 4 at 2.69 Å) [LaN₆ octahedron]", "N1": "5 Sr (2 at 2.51, 2 at 2.56 and 1 at 2.77 Å) and 1 La at 2.66 Å", "N2": "4 Sr (1 at 2.52, 1 at 2.71 and 2 at 2.74 Å) and 2 La at 2.69 Å"}, "shortest_distances_of_other_pairs_Å": {"Sr–Sr": 3.36, "Sr–La": 3.59, "La–La": 3.8}, "energy_above_hull_meV_per_atom": null}, "structure": {"cell": {"a": 16.612, "b": 3.801, "c": 7.761, "beta": 100.99}, "sites": [["Sr", "2a", 0, 0, 0], ["Sr", "4i", 0.3323, 0, 0.6352], ["Sr", "4i", 0.3483, 0, 0.21], ["La", "2c", 0, 0, 0.5], ["N", "4i", 0.1627, 0, 0.5838], ["N", "4i", 0.4975, 0, 0.7441]], "relaxed_in": "r²SCAN", "before_relaxation": {"source": "a calculated one from the Alexandria database", "space_group": "C2/m", "cell": {"a": 16.726, "b": 3.809, "c": 7.796, "beta": 101.28}, "sites": [["Sr", "2a", 0, 0, 0], ["Sr", "4i", 0.333, 0, 0.636], ["Sr", "4i", 0.3476, 0, 0.2089], ["La", "2c", 0, 0, 0.5], ["N", "4i", 0.1622, 0, 0.5831], ["N", "4i", 0.4983, 0, 0.7427]]}}, "notes_on_the_results": {"notes": ["The energy above the hull has no value, since the competing phases weren't searched for spins that no one atom holds, which could lower them too. Nor were the elements, so the formation energy may be too low. The crystal's state without spin lies at least 72 meV per atom above the hull, by our list of measured and predicted phases in the same method, and perhaps much more.", "The states at the Fermi level are averaged over about 0.1 eV. Its bands overlap so little that this average may be what gives it most of them, so they and the Sommerfeld coefficient are only rough.", "Through its 4 N, Sr1 shares edges with 2 Sr and 2 La, and corners with 8 Sr (Sr–N–Sr 91 to 96°) and 4 La. Through its 4 N, Sr2 shares edges with 3 Sr and 2 La, and corners with 9 Sr (Sr–N–Sr 96 to 177°) and 1 La. Through its 3 N, Sr3 shares edges with 1 Sr and 2 La, and corners with 9 Sr (Sr–N–Sr 91 to 177°). Through its 6 N, La shares edges with 10 Sr and 2 La, and corners with 6 Sr.", "The spin density's absolute value adds up to 0.68 μB per formula unit, and the moments within atomic spheres, without their signs, to 0.07. Before it's relaxed, this state lies 5.0 meV per atom below the one without spin, and 5.0 on a finer k-mesh. Another pattern of the spins is too close in energy to rank, so the pattern is in doubt, and with it the bands near the Fermi level. DFT often gives a metal weak moments that the real one lacks, so this one's may not be real.", "In its magnetic order, a distortion strains the crystal by up to 0.2%, which is averaged out in the structure that is given.", "It has no gap, as the valence and conduction bands overlap, by at least 0.05 eV.", "Its bands, in r²SCAN, touch or overlap only slightly, and that functional can close a real gap."]}, "run_times": {"relaxation_and_ground_state": ["The learned potential PET-MAD, first guess at the structure, which DFT may not use (10 atoms): 13 s on 4 vCPUs (Intel Xeon).", "r²SCAN single point, 4 runs (10 atoms): from 17 s (160 k-points, light settings) to 25 s (162 k-points, light settings) on 4 vCPUs (Intel Xeon), summing to 84 s.", "r²SCAN single point, 9 runs: from 4 s (10 atoms, 162 k-points, spin-polarised, light settings) to 25 s (20 atoms, 80 k-points, spin-polarised, light settings) on 16 vCPUs, summing to 2.3 min.", "r²SCAN relaxation, 2 runs (10 atoms, 160 k-points, spin-polarised, 5 steps): 18 to 25 s each on 16 vCPUs (Intel Xeon).", "r²SCAN single point, 6 runs (20 atoms, spin-polarised): from 1.9 min to 5.1 min (both of those: 240 k-points) on 16 vCPUs (Intel Xeon), summing to 19 min.", "r²SCAN single point, 20 runs: from 27 s (10 atoms, 80 k-points, light settings) to 2.0 min (10 atoms, 80 k-points, spin-polarised, light settings) on 4 vCPUs (Intel Xeon), summing to 22 min.", "r²SCAN relaxation (20 atoms, 240 k-points, spin-polarised, 4 steps): 3.2 min on 16 vCPUs (Intel Xeon).", "r²SCAN single point with band energies, 3 runs (20 atoms, 240 k-points, spin-polarised): from 2.4 min (bands at 61 k-points) to 5.0 min (bands at 301 k-points) on 16 vCPUs (Intel Xeon), summing to 12 min.", "Together these used 12 vCPU-hours."]}}